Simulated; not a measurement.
{"formula": "LiTlZnF4", "space_group": "P2_1/m", "property": "band gap", "method": {"name": "HSE06, without phonons or spin–orbit coupling, but for the values that name the coupling", "program": "dft", "known_error": "In our tests on ten halides of Tl or Pb, HSE06 without spin–orbit coupling missed the measured gap by 0.3 eV on average, either way."}, "notes": ["HSE06's band edges were sought on its k-mesh, at points where the ground state's bands lie at or near their edges, and where its own levels pointed to a narrower gap. So a place that symmetry doesn't fix is usually taken from those bands, and is only rough.", "The change that spin–orbit coupling makes to the gap is from HSE06 made self-consistent with it.", "In our tests on five halides of Tl or Pb, HSE06's gap with the coupling was 0.4 to 1.0 eV narrower than the measured one.", "Coordinates of k are in the reciprocal axes of the conventional cell."], "structure": {"cell": {"a": 5.05, "b": 5.571, "c": 7.452, "beta": 101.52}, "sites": [["Li", "2e", 0.1399, 0.25, 0.0166], ["Tl", "2e", 0.8102, 0.25, 0.3793], ["Zn", "2e", 0.6268, 0.25, 0.8092], ["F", "2e", 0.3476, 0.25, 0.6041], ["F", "2e", 0.5098, 0.25, 0.0365], ["F", "4f", 0.094, 0.5091, 0.1764]], "relaxed_in": "r²SCAN", "starting_structure": "a calculated one from the Alexandria database"}, "values": {"band_gap_eV": 5.24, "gap_type": "indirect", "valence_top_at": "near k = (0.5, 0.36, 0)", "conduction_bottom_at": "near k = (0, 0.34, 0.5)", "least_direct_gap_eV": 5.28, "least_direct_gap_at": "near k = (0, 0.34, 0.5)", "band_gap_with_spin_orbit_eV": 5.08, "least_direct_gap_with_spin_orbit_eV": 5.13}, "ground_state": {"method": "r²SCAN", "program": "dft", "energy_above_hull_meV_per_atom": 110, "band_gap_eV": 4.43, "band_gap_with_spin_orbit_eV": 4.28, "magnetic_order": "none"}, "run_times": {"this_property": ["HSE06 single point with band energies, 2 runs (14 atoms, 24 k-points): 10 s (bands at 3 k-points) and 14 s (bands at 9 k-points) on 16 vCPUs (Intel Xeon).", "HSE06+SOC single point with band energies (14 atoms, 24 k-points, bands at 3 k-points): 1.9 min on 16 vCPUs (Intel Xeon).", "Together these used 36 vCPU-minutes."]}}